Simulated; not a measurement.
{"formula": "Ba4P3", "space_group": "Pbam", "property": "band gap", "method": {"name": "HSE06, without phonons or spin–orbit coupling, but for the values that name the coupling", "program": "dft", "known_error": "In our tests on 150 semiconductors to which it gave 1 to 4 eV, HSE06 missed the measured gap by 0.3 eV on average, and was up to about 1 eV too narrow in ionic ones."}, "notes": ["Coordinates of k are in the reciprocal axes of the conventional cell."], "caution": "The crystal's structure or ground state is in some doubt; see the notes after the results.", "values": {"band_gap_eV": 1.36, "gap_type": "indirect", "valence_top_at": "Γ", "conduction_bottom_at": "zone-boundary point k = (0, 0, 0.5)", "least_direct_gap_eV": 1.49, "least_direct_gap_at": "zone-boundary point k = (0, 0, 0.5)", "band_gap_with_spin_orbit_eV": 1.36}, "structure": {"cell": {"a": 12.553, "b": 13.217, "c": 11.294}, "sites": [["Ba", "4e", 0, 0, 0.1827], ["Ba", "4g", 0.1068, 0.2934, 0], ["Ba", "4g", 0.2255, 0.5829, 0], ["Ba", "4h", 0.1227, 0.1296, 0.5], ["Ba", "8i", 0.096, 0.7367, 0.2815], ["Ba", "8i", 0.172, 0.4336, 0.3182], ["P", "4f", 0, 0.5, 0.1014], ["P", "4g", 0.1371, 0.8609, 0], ["P", "4h", 0.0333, 0.5792, 0.5], ["P", "4h", 0.1373, 0.887, 0.5], ["P", "8i", 0.1648, 0.1785, 0.236]], "relaxed_in": "r²SCAN+rVV10", "starting_structure": "a calculated one from the Materials Project"}, "ground_state": {"method": "r²SCAN+rVV10", "program": "dft", "energy_above_hull_meV_per_atom": 0, "band_gap_eV": 0.94, "magnetic_order": "none"}, "notes_on_the_results": {"notes": ["At their nearest, the two edges' k-points lie 0.28 Å⁻¹ apart.", "Spin–orbit coupling doesn't change the gap in r²SCAN on this structure, and so is taken not to change HSE06's.", "The remaining notes are on the crystal's structure and ground state.", "Learned potentials relaxed some other structures of this formula and put them higher, and DFT didn't calculate them, so one may still be lower."]}, "run_times": {"this_property": ["HSE06 single point with band energies (56 atoms, 2 k-points, bands at 6 k-points): 2.1 min on 32 vCPUs (AMD EPYC).", "r²SCAN single point, 2 runs (56 atoms): 19 s (8 k-points) and 26 s (24 k-points) on 16 vCPUs (AMD EPYC).", "r²SCAN single point with band energies, 2 runs (56 atoms, 8 k-points): 40 s (bands at 16 k-points) and 69 s (bands at 34 k-points) on 16 vCPUs (AMD EPYC).", "r²SCAN+SOC single point with band energies (56 atoms, 8 k-points, with a search for the band edges over many further k-points): 3.7 min on 16 vCPUs (AMD EPYC).", "Together these used 2.8 vCPU-hours.", "Of these, the runs added for a study of the band edges with spin–orbit coupling (methods run: r²SCAN, r²SCAN+SOC) used 1.7 vCPU-hours.", "A calculation may also rest on runs that weren't added for it."]}}